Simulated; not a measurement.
{"formula": "KFe2(PO4)2", "space_group": "P2_1/c", "property": "orbital make-up of the electronic states", "method": {"name": "r²SCAN+U (U = 2.5 eV on Fe), with Löwdin's projections of the states", "program": "our DFT code", "known_error": "In our tests on eleven compounds of Cr to Ni, VASP's U, which acts on other orbitals than our DFT code's, gave the d states 1 to 9 points more of the valence edge, in one made the lowest empty state another band's, and moved the d states' centre up by up to 0.4 eV and the anion's p down by up to 0.6 in the five where those were compared, while another choice of orbitals often changes a share by 10 to 60% of itself."}, "notes": ["Our DFT code projects the states on free atoms' orbitals, made orthogonal by Löwdin's method, and our own script averages over energy, so counts and shares are approximate.", "A shell's centre is the mean energy of the middle 80% of its filled states, over all its element's atoms, and its marks are the means around their 10% and 90% points. Its count includes its share of the bonds, so a formally empty shell has one too.", "What a shell has below the lowest energy that is counted, as in the 2s bands of N, O and F, is left out, so its count can be short.", "Energies are from the valence-band top, and states are counted down to −12 eV, or −17 for K 3p. A shell may have gaps between its marks, so its centre is a mean and needn't be a level. Weight in a distant band can pull a mark far out, and the centre too.", "The U lowers the filled states of the shell that it acts on and raises the empty ones, so these figures depend on its size.", "The shares of the highest filled and the lowest empty state are means over any states that are degenerate with them. Those within 0.3 eV can differ, since a flatter band nearby can outweigh that state.", "The rest of the states lies in shells that aren't named, such as most elements' outer s, or in no orbital, as between the atoms. Most metals' empty p shells aren't projected on, so their neighbours' counts and shares take in part of that weight.", "The remaining notes are on the crystal's structure and ground state.", "In our tests on oxides, the gap in r²SCAN with a U missed measured ones by 0.5 eV on average, and was about as often too wide as too narrow.", "r²SCAN+U can choose the wrong magnetic order, or give one to a crystal that really has none."], "caution": "The crystal's structure or ground state is in some doubt; see the notes after the results.", "structure": {"cell": {"a": 7.836, "b": 10.127, "c": 9.156, "beta": 115.32}, "sites": [["K", "4e", 0.1414, 0.1419, 0.0753], ["Fe", "4e", 0.2304, 0.6217, 0.2424], ["Fe", "4e", 0.4304, 0.1196, 0.5523], ["P", "4e", 0.1154, 0.5946, 0.8497], ["P", "4e", 0.4878, 0.161, 0.8642], ["O", "4e", 0.0305, 0.507, 0.2553], ["O", "4e", 0.0914, 0.7179, 0.7464], ["O", "4e", 0.0951, 0.6284, 0.0042], ["O", "4e", 0.3142, 0.5341, 0.8935], ["O", "4e", 0.347, 0.6108, 0.4856], ["O", "4e", 0.3389, 0.2318, 0.9024], ["O", "4e", 0.3899, 0.045, 0.7433], ["O", "4e", 0.4491, 0.745, 0.2385]], "relaxed_in": "r²SCAN+U (U = 2.5 eV on Fe)", "starting_structure": "a calculated one from the Materials Project"}, "values": {"filled_shells": {"K 3p": {"electrons_per_atom": 6.0, "centre_eV": -12.97, "lower_mark_eV": -13.2, "upper_mark_eV": -12.9}, "Fe 3d": {"electrons_per_atom": 5.9, "centre_eV": -5.25, "lower_mark_eV": -8.6, "upper_mark_eV": -1.2}, "P 3p": {"electrons_per_atom": 1.0, "centre_eV": -6.64, "lower_mark_eV": -8.2, "upper_mark_eV": -4.0}, "O 2p": {"electrons_per_atom": 5.1, "centre_eV": -4.46, "lower_mark_eV": -8.1, "upper_mark_eV": -2.1}}, "shares_within_0.3_eV_of_the_valence_band_top_percent": {"Fe 3d": 92, "O 2p": 7, "the rest": 1}, "shares_within_0.3_eV_of_the_conduction_band_bottom_percent": {"Fe 3d": 91, "O 2p": 8, "P 3p": 1, "the rest": 1}, "shares_of_the_highest_filled_state_percent": {"Fe 3d": 92, "O 2p": 8, "the rest": 1}, "shares_of_the_lowest_empty_state_percent": {"Fe 3d": 93, "O 2p": 5, "P 3p": 1, "the rest": 1}}, "ground_state": {"method": "r²SCAN+U", "program": "our DFT code", "energy_above_hull_meV_per_atom": 0, "magnetic_order": "antiferromagnetic"}, "notes_on_the_results": {"notes": ["The highest energy at which K 3p holds most of the states is −12.87 eV, and the next band begins 2.40 eV above that.", "The remaining notes are on the crystal's structure and ground state.", "The electrons with a U may settle in several states, and this is the lowest that a search found in this cell."]}, "run_times": {"this_property": ["Our DFT code, r²SCAN+U single point with density of states (52 atoms, 36 k-points, 336-point k-mesh for the density of states, spin-polarised): 10 min on 16 vCPUs (AMD EPYC)."]}}